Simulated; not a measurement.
{"stack_from_the_bottom_up": "NiAl(110) | about 10 Å of melt-quenched Ti3SiN4 | NiAl(110)", "subject": "The electrical resistance and the adhesion of a thin melt-quenched film between two conductors, as at the floor of a via in a chip's wiring.", "series": ["Conductors on both sides of about 10 Å of melt-quenched Ti3SiN4 (what changes is the conductor)", "Liners between two crystals of NiAl(110) (what changes is the liner, which is one sheet, a film of about 1 nm, or a few such films)"], "method": {"structure": "Plane-wave PAW r²SCAN in our DFT code, at 0 K, with a smooth cutoff centred on 510 eV and no spin–orbit coupling. The slab has 240 atoms and 93 Å², with vacuum beyond it and a dipole correction. Its crystals share one plane lattice, at which each bulk was relaxed along the normal. Each lead's outer planes keep that bulk's spacing, and the upper ones move as one block. The rest was relaxed with 8 k-points in the plane and 0.2 eV of Gaussian smearing, without spin.", "search": "The film's atoms were placed at random and heated to 4750 K between frozen leads, at a chosen density, on the learned potential PET-MAD-XS. It was cooled at once or within up to 7 ps (with every mass set to 40 u), and then briefly warmed to 700 K with the leads and its thickness free. Of 45 such quenches, PET-MAD picked the lowest that kept both leads whole and were nowhere much ordered, or else the least ordered. r²SCAN relaxed 3, which can order one further, and its lowest is given. So they're small samples of a very fast quench, chosen against order, and neither the film's lowest form nor a deposited film.", "resistance": "Landauer transmission at zero bias between two semi-infinite perfect crystals, from plane-wave PAW DFT in our DFT code, in r²SCAN, PBEsol and LDA, all on one structure. The junction's potential comes from a slab of 400 atoms, with about 15 Å or more of each crystal, k-points that span 38 Å or more, a Gaussian smearing of 0.1 eV and no search for lower electronic states. Each crystal's potential comes from a bulk run of its own. The plane waves fade out smoothly around 510 eV in r²SCAN, 480 eV in PBEsol and 510 eV in LDA. The conductance per area, G, is averaged over the electrons' energies at 300 K, with the atoms at rest, and is summed over 52 inequivalent k-points in r²SCAN, on a fixed mesh of 10×10. With G₁ and G₂ the perfect crystals' ballistic conductances, the specific resistance is 1/G − (1/G₁ + 1/G₂)/2, a formula that takes the arriving electrons' directions to be randomised. G is both spins' sum, as if they mixed freely in the crystals. 1 fΩ m² is 10⁻¹⁵ Ω m².", "adhesion": "The stack is parted at the weakest rigid cut that was found, which may run through the film, along one of its faces or just inside a lead. The rigid work of separation leaves each half's atoms as they were. The potentials ranked 88 partings, and r²SCAN their best. The relaxed work is the same cut's, and is lowered by any energy that the quenched film frees by rearranging, so that cut or another may relax to much less. The whole film is also parted rigidly from each lead, which strips off any of its light atoms that have bonded to that lead, and can leave one with no neighbour. Each half keeps the stack's plane lattice, and for the relaxed work was shaken and relaxed by r²SCAN, with no search for reconstructions. The energies are single points with 20 k-points and 0.15 eV of smearing, extrapolated to none, each with a search for lower electronic states, which tries other magnetic orders in r²SCAN only. PBEsol and RPBE use r²SCAN's structures, scaled evenly to their own mean volume of the two leads."}, "checks_and_errors": {"resistance": "This method missed its lab check. On sharp joins of 27 pairs of elemental metals, the main method differed from the resistances measured in cold, mostly sputtered multilayers by a factor of 1.8 on average, with 16 too high, and several off by over threefold. A magnet counted by a quarter of the sum of its two spins' resistances. Without the 4 pairs that mix most in those samples the mean factor was 1.6. Where two pairs' measurements differ by over 75%, it ordered them rightly 83% of the time. Through a layer of h-BN it was many orders of magnitude under the one measurement, whose transferred sheet may not have been in clean contact. We found no usable measurement for a conducting liner, a residue or a compound's join. As a second code, SIESTA with TBtrans repeated 88 of our smaller junctions in PBEsol, on the same structures and by the same formula. Of those, 53 had a liner or residue, and 81 were drawn at random. It gave no result on 2 more. It hadn't finished 2 more. Our DFT code's whole resistance differed from SIESTA's by a median 1.9%, and by at most 17%.", "adhesion": "Works of adhesion missed our lab check, on 12 similar pairs, nearly all with Cu. Clean cells at 0 K differed from the measurements, most of which were made hot, by 99% of their size on average (10 too high).", "our_tests_of_these_stacks": "In 12 stacks without a quenched film, longer leads with refined k-points moved the resistance by under 4%, but by 9% through graphene, and in eight denser k-points moved the work by under 1%. The other samples show how much the arrangement matters. No wider repeat or slower quench was tried.", "limits": "Each sample is one small periodic patch, whose atoms are at rest. Semilocal functionals can make an oxide or a nitride conduct too well."}, "layers_in_r²SCAN": {"lower NiAl": {"crystal": "CsCl type", "surface_cells": 8, "principal_strains_in_the_plane_percent": [0.0, 0.0], "strain_along_the_normal_percent": 0.0}, "Ti3SiN4": {"atoms": {"Ti": 30, "Si": 10, "N": 40}, "atoms_per_nm2": 86.2, "range_of_their_heights_A": 9.55}, "upper NiAl": {"crystal": "CsCl type", "surface_cells": 8, "principal_strains_in_the_plane_percent": [0.0, 0.0], "strain_along_the_normal_percent": 0.0, "least_angle_between_its_closest_rows_and_those_of_the_crystal_below_deg": 0}}, "resistance": {"by_method": {"r²SCAN": {"specific_resistance_fOhm_m2": 5.55, "conductance_per_fOhm_m2": 0.1534, "perfect_crystal's_ballistic_conductance_per_fOhm_m2": 1.03, "percent_of_channels_reflected": 85.2, "specific_resistance_by_spin_fOhm_m2": {"up": 10.9, "down": 11.3}, "change_in_the_resistance_on_every_other_k_point_percent": -1.0}, "PBEsol": {"specific_resistance_fOhm_m2": 4.96, "conductance_per_fOhm_m2": 0.1691, "perfect_crystal's_ballistic_conductance_per_fOhm_m2": 1.05, "percent_of_channels_reflected": 83.8, "specific_resistance_by_spin_fOhm_m2": {"up": 9.93, "down": 9.93}, "change_in_the_resistance_on_every_other_k_point_percent": -1.5}, "LDA": {"specific_resistance_fOhm_m2": 4.88, "conductance_per_fOhm_m2": 0.1716, "perfect_crystal's_ballistic_conductance_per_fOhm_m2": 1.05, "percent_of_channels_reflected": 83.7, "specific_resistance_by_spin_fOhm_m2": {"up": 9.75, "down": 9.75}, "change_in_the_resistance_on_every_other_k_point_percent": -1.2}}, "range_across_methods_as_percent_of_their_mean": 13.1, "what_it_adds_to_a_via_of_10_by_10_nm_in_r²SCAN_ohm": 55.5, "spin": "r²SCAN's resistance is with spin, and with moments of up to 0.3 μB at or near the film. Without spin the same structure has 5.42 fΩ m² (2% less). PBEsol and LDA lost those moments, which may be an artefact of r²SCAN, so the value without spin is the one to compare across methods.", "r²SCAN_without_spin": {"specific_resistance_fOhm_m2": 5.42, "conductance_per_fOhm_m2": 0.1567, "perfect_crystal's_ballistic_conductance_per_fOhm_m2": 1.03, "percent_of_channels_reflected": 84.8, "change_in_the_resistance_on_every_other_k_point_percent": -1.0}}, "adhesion": {"the weakest cut": {"rigid_work_of_separation_J_m2": {"r²SCAN": 2.62, "PBEsol": 2.77, "RPBE": 2.07}, "relaxed_work_of_separation_J_m2": {"r²SCAN": 1.98, "PBEsol": 2.14, "RPBE": 1.51}, "where": "The cut leaves the film whole, and tears 1 Ni from the upper lead.", "work_functions_of_the_relaxed_faces_in_r²SCAN_eV": {"lower half": 4.4, "upper half": 4.82}}, "lower NiAl | Ti3SiN4": {"rigid_work_of_parting_the_whole_film_from_that_lead_J_m2": {"r²SCAN": 3.76, "PBEsol": 3.94, "RPBE": 3.02}}, "Ti3SiN4 | upper NiAl": {"rigid_work_of_parting_the_whole_film_from_that_lead_J_m2": {"r²SCAN": 2.92, "PBEsol": 3.08, "RPBE": 2.32}}}, "other_samples": [{"r²SCAN_energy_over_the_given_form_J_m2": 0.195, "r²SCAN_specific_resistance_fOhm_m2": 6.37, "r²SCAN_rigid_work_of_separation_J_m2": 2.83, "r²SCAN_relaxed_work_of_separation_J_m2": 1.96, "notes": ["The film is disordered, apart from any layering.", "The cut leaves 1 Si of the film below it and 40 N + 30 Ti + 9 Si above.", "As the halves relaxed, none of the film's 80 atoms moved by over 0.5 Å, and the furthest went 0.5 Å."]}, {"r²SCAN_energy_over_the_given_form_J_m2": 0.235, "r²SCAN_specific_resistance_fOhm_m2": 6.81, "spin": "Unlike the given form's, its transmission has no moments.", "r²SCAN_rigid_work_of_separation_J_m2": 2.89, "r²SCAN_relaxed_work_of_separation_J_m2": 2.1, "notes": ["The film is disordered, apart from any layering.", "The cut leaves 1 Si of the film below it and 40 N + 30 Ti + 9 Si above.", "As the halves relaxed, 4 of the film's 80 atoms moved by over 0.5 Å, and the furthest went 1.0 Å."]}], "with_copper_for_comparison": {"Cu(111) | about 10 Å of melt-quenched Ti3SiN4 | Cu(111)": {"specific_resistance_fOhm_m2": {"r²SCAN": 5.24, "PBEsol": 4.77, "LAK": 5.4}, "rigid_work_of_separation_J_m2": {"r²SCAN": 1.95, "PBEsol": 2.13, "RPBE": 1.33}, "notes": ["The cut parts the whole film cleanly from the upper lead."]}}, "bonds_and_charges_in_r²SCAN": {"Ti3SiN4": {"its_atoms": {"N": {"atoms": 40, "mean_bader_charge_e": -1.82, "mean_hirshfeld_moment_muB": 0.0}, "Si": {"atoms": 10, "mean_bader_charge_e": 1.36, "mean_hirshfeld_moment_muB": 0.0}, "Ti": {"atoms": 30, "mean_bader_charge_e": 1.81, "mean_hirshfeld_moment_muB": 0.02}}, "their_neighbours": {"N-N": {"shortest_A": 2.37}, "N-Al": {"shortest_A": 1.87, "within_2.3_A": {"for_each_atom": 0.2, "mean_A": 1.99}}, "N-Si": {"shortest_A": 1.68, "within_2.18_A": {"for_each_atom": 0.6, "mean_A": 1.75}}, "N-Ti": {"shortest_A": 1.82, "within_2.59_A": {"for_each_atom": 3.5, "mean_A": 2.08}}, "N-Ni": {"shortest_A": 1.93, "within_2.41_A": {"for_each_atom": 0.1, "mean_A": 1.98}}, "Si-N": {"shortest_A": 1.68, "within_2.18_A": {"for_each_atom": 2.2, "mean_A": 1.75}}, "Si-Al": {"shortest_A": 2.46, "within_2.78_A": {"for_each_atom": 0.8, "mean_A": 2.63}}, "Si-Si": {"shortest_A": 2.78}, "Si-Ti": {"shortest_A": 2.47, "within_3.07_A": {"for_each_atom": 2.9, "mean_A": 2.78}}, "Si-Ni": {"shortest_A": 2.22, "within_2.89_A": {"for_each_atom": 1.1, "mean_A": 2.29}}, "Ti-N": {"shortest_A": 1.82, "within_2.59_A": {"for_each_atom": 4.7, "mean_A": 2.08}}, "Ti-Al": {"shortest_A": 2.7, "within_3.19_A": {"for_each_atom": 0.5, "mean_A": 2.95}}, "Ti-Si": {"shortest_A": 2.47, "within_3.07_A": {"for_each_atom": 1.0, "mean_A": 2.78}}, "Ti-Ti": {"shortest_A": 2.61, "within_3.48_A": {"for_each_atom": 6.8, "mean_A": 3.07}}, "Ti-Ni": {"shortest_A": 2.55, "within_3.3_A": {"for_each_atom": 0.5, "mean_A": 2.81}}}, "the_leads'_atoms_that_it_touches_beyond_that_range": {"Al": {"atoms": 13, "mean_bader_charge_e": 1.91, "mean_hirshfeld_moment_muB": 0.0}, "Ni": {"atoms": 14, "mean_bader_charge_e": -1.59, "mean_hirshfeld_moment_muB": 0.0}}}, "the leads' deeper relaxed planes": {"lower NiAl": {"Al": {"atoms": 16, "mean_bader_charge_e": 1.92, "mean_hirshfeld_moment_muB": 0.0}, "Ni": {"atoms": 16, "mean_bader_charge_e": -1.92, "mean_hirshfeld_moment_muB": 0.0}}, "upper NiAl": {"Ni": {"atoms": 16, "mean_bader_charge_e": -1.87, "mean_hirshfeld_moment_muB": 0.0}, "Al": {"atoms": 16, "mean_bader_charge_e": 1.93, "mean_hirshfeld_moment_muB": 0.0}}}, "net_bader_charge_e_per_nm2": {"lower NiAl": 4.1, "Ti3SiN4": -5.4, "upper NiAl": 1.3}}, "notes": ["The film is disordered, apart from any layering: in its most ordered slice of 16 heavy atoms, the strongest Bragg peak off the normal has 0.84 of a lattice's amplitude, against 0.72 for random places.", "Of its 40 N atoms, the lower lead bonds to 5 and the upper to 3.", "As the halves relaxed, 1 of the film's 80 atoms moved by over 0.5 Å, and the furthest went 1.1 Å.", "In PBEsol and LDA: some or all of the moments that the run started with faded.", "The largest moment between the leads is 0.3 μB in r²SCAN, 0.0 μB in PBEsol and 0.0 μB in LDA.", "r²SCAN found moments of up to 0.3 μB in the stack, 0.2 μB in the lower half and 0.3 μB in the rigid lower half, counting the slab's far faces. The other methods' single points lost them, so those moments may be an artefact of r²SCAN."], "structure": {"about": "The relaxed slab. Its first 32 atoms and its next 32 are perfect crystal, which the lower and the upper lead continue.", "cell_A": [[9.9204, 0.0, 0.0], [3.3068, 9.353, 0.0], [0.0, 0.0, 42.0]], "atoms_A": [["Al", 9.094, 4.676, 8.525], ["Al", 2.48, 7.015, 8.525], ["Al", 2.48, 0.0, 8.525], ["Al", 5.787, 2.338, 8.525], ["Al", 0.827, 2.338, 8.525], ["Al", 4.133, 4.676, 8.525], ["Al", 7.44, 7.015, 8.525], ["Al", 7.44, 0.0, 8.525], ["Ni", 6.614, 4.676, 8.525], ["Ni", 9.92, 7.015, 8.525], ["Ni", 0.0, 0.0, 8.525], ["Ni", 3.307, 2.338, 8.525], ["Ni", 8.267, 2.338, 8.525], ["Ni", 1.653, 4.676, 8.525], ["Ni", 4.96, 7.015, 8.525], ["Ni", 4.96, 0.0, 8.525], ["Al", 7.44, 3.507, 6.5], ["Al", 10.747, 5.846, 6.5], ["Al", 4.133, 8.184, 6.5], ["Al", 4.133, 1.169, 6.5], ["Al", 9.094, 1.169, 6.5], ["Al", 2.48, 3.507, 6.5], ["Al", 5.787, 5.846, 6.5], ["Al", 9.094, 8.184, 6.5], ["Ni", 4.96, 3.507, 6.5], ["Ni", 8.267, 5.846, 6.5], ["Ni", 11.574, 8.184, 6.5], ["Ni", 1.653, 1.169, 6.5], ["Ni", 6.614, 1.169, 6.5], ["Ni", 9.92, 3.507, 6.5], ["Ni", 3.307, 5.846, 6.5], ["Ni", 6.614, 8.184, 6.5], ["Ni", 3.226, 5.583, 32.895], ["Ni", 9.839, 3.245, 32.895], ["Ni", 6.532, 0.906, 32.895], ["Ni", 6.532, 7.921, 32.895], ["Ni", 11.493, 7.921, 32.895], ["Ni", 8.186, 5.583, 32.895], ["Ni", 4.879, 3.245, 32.895], ["Ni", 1.572, 0.906, 32.895], ["Al", 10.666, 5.583, 32.895], ["Al", 7.359, 3.245, 32.895], ["Al", 4.052, 0.906, 32.895], ["Al", 4.052, 7.921, 32.895], ["Al", 9.013, 7.921, 32.895], ["Al", 5.706, 5.583, 32.895], ["Al", 2.399, 3.245, 32.895], ["Al", 9.013, 0.906, 32.895], ["Ni", 1.572, 4.414, 34.92], ["Ni", 8.186, 2.075, 34.92], ["Ni", 8.186, 9.09, 34.92], ["Ni", 4.879, 6.752, 34.92], ["Ni", 9.839, 6.752, 34.92], ["Ni", 6.532, 4.414, 34.92], ["Ni", 3.226, 2.075, 34.92], ["Ni", 3.226, 9.09, 34.92], ["Al", 9.013, 4.414, 34.92], ["Al", 5.706, 2.075, 34.92], ["Al", 5.706, 9.09, 34.92], ["Al", 2.399, 6.752, 34.92], ["Al", 7.359, 6.752, 34.92], ["Al", 4.052, 4.414, 34.92], ["Al", 0.746, 2.075, 34.92], ["Al", 10.666, 9.09, 34.92], ["Al", 4.121, 8.225, 14.609], ["Al", 4.117, 1.158, 14.666], ["Al", 7.481, 3.406, 14.59], ["Al", 10.78, 5.978, 14.453], ["Al", 5.657, 5.791, 14.661], ["Al", 9.018, 8.19, 14.959], ["Al", 9.119, 1.21, 14.954], ["Al", 2.552, 3.479, 14.519], ["Ni", 11.537, 8.234, 14.56], ["Ni", 1.705, 1.158, 14.545], ["Ni", 5.006, 3.472, 14.574], ["Ni", 8.195, 5.85, 14.513], ["Ni", 3.226, 5.806, 14.641], ["Ni", 6.604, 8.259, 14.503], ["Ni", 6.499, 1.111, 14.511], ["Ni", 10.024, 3.51, 14.652], ["Al", 2.49, 7.063, 12.563], ["Al", 2.481, 0.002, 12.537], ["Al", 5.82, 2.33, 12.538], ["Al", 9.112, 4.685, 12.553], ["Al", 4.145, 4.676, 12.549], ["Al", 7.415, 7.021, 12.525], ["Al", 7.455, 0.034, 12.559], ["Al", 0.859, 2.361, 12.572], ["Ni", 9.871, 7.119, 12.636], ["Ni", 9.914, 0.063, 12.671], ["Ni", 3.357, 2.323, 12.563], ["Ni", 6.622, 4.677, 12.64], ["Ni", 1.677, 4.708, 12.553], ["Ni", 4.949, 7.002, 12.59], ["Ni", 8.289, 9.336, 12.641], ["Ni", 8.353, 2.314, 12.68], ["Al", 10.736, 5.874, 10.563], ["Al", 4.125, 8.203, 10.569], ["Al", 4.15, 1.159, 10.554], ["Al", 7.459, 3.496, 10.58], ["Al", 2.496, 3.51, 10.544], ["Al", 5.786, 5.84, 10.555], ["Al", 9.086, 8.191, 10.556], ["Al", 9.104, 1.18, 10.568], ["Ni", 8.257, 5.836, 10.525], ["Ni", 11.564, 8.202, 10.534], ["Ni", 1.661, 1.173, 10.542], ["Ni", 4.983, 3.497, 10.537], ["Ni", 9.936, 3.523, 10.543], ["Ni", 3.3, 5.864, 10.555], ["Ni", 6.609, 8.189, 10.514], ["Ni", 6.619, 1.162, 10.507], ["Ni", 7.97, 9.127, 26.8], ["Ni", 4.865, 6.804, 26.843], ["Ni", 1.578, 4.355, 26.967], ["Ni", 8.191, 2.054, 27.047], ["Ni", 3.215, 1.949, 26.947], ["Ni", 3.268, 9.094, 26.963], ["Ni", 9.202, 7.426, 25.498], ["Ni", 6.628, 4.381, 27.031], ["Al", 5.63, 9.052, 26.187], ["Al", 2.392, 6.758, 26.809], ["Al", 9.025, 4.417, 26.816], ["Al", 5.752, 2.066, 26.708], ["Al", 0.794, 2.117, 26.856], ["Al", 10.677, 9.041, 26.776], ["Al", 7.316, 6.704, 26.811], ["Al", 4.065, 4.326, 26.699], ["Ni", 6.501, 7.941, 28.776], ["Ni", 3.196, 5.549, 28.757], ["Ni", 9.819, 3.257, 28.91], ["Ni", 6.52, 0.868, 28.801], ["Ni", 1.582, 0.855, 28.845], ["Ni", 11.492, 7.946, 28.853], ["Ni", 8.15, 5.57, 28.92], ["Ni", 4.884, 3.221, 28.768], ["Al", 4.05, 7.889, 28.888], ["Al", 10.628, 5.618, 28.787], ["Al", 7.35, 3.223, 28.946], ["Al", 4.061, 0.881, 28.864], ["Al", 9.028, 0.906, 28.932], ["Al", 8.997, 7.893, 28.729], ["Al", 5.664, 5.596, 28.854], ["Al", 2.406, 3.203, 28.858], ["Ni", 4.865, 6.734, 30.897], ["Ni", 1.554, 4.408, 30.834], ["Ni", 8.206, 2.08, 30.92], ["Ni", 8.207, 9.079, 30.853], ["Ni", 3.224, 9.062, 30.898], ["Ni", 9.812, 6.762, 30.807], ["Ni", 6.508, 4.432, 30.889], ["Ni", 3.232, 2.057, 30.859], ["Al", 2.386, 6.729, 30.859], ["Al", 9.008, 4.422, 30.906], ["Al", 5.703, 2.068, 30.862], ["Al", 5.713, 9.074, 30.871], ["Al", 10.657, 9.09, 30.87], ["Al", 7.335, 6.775, 30.863], ["Al", 4.036, 4.401, 30.844], ["Al", 0.763, 2.059, 30.882], ["N", 5.42, 8.814, 24.15], ["Si", 3.791, 3.473, 20.668], ["N", 2.337, 3.155, 19.763], ["N", 12.932, 9.311, 21.102], ["Ti", 8.268, 6.04, 17.112], ["Ti", 3.457, 8.105, 24.531], ["N", 4.056, 6.852, 20.871], ["Ti", 5.642, 5.267, 18.482], ["Ti", 5.536, 8.181, 19.705], ["Ti", 10.225, 7.313, 18.811], ["Ti", 8.537, 3.592, 18.951], ["Ti", 6.022, 2.756, 16.866], ["N", 11.461, 8.945, 18.618], ["N", 4.229, 7.763, 18.195], ["Ti", 11.006, 4.94, 19.76], ["N", 6.027, 1.852, 24.769], ["Ti", 4.377, 0.127, 21.174], ["Ti", 4.537, 8.349, 22.107], ["N", 9.785, 2.367, 22.25], ["Ti", 10.334, 3.084, 24.005], ["N", 6.845, 6.92, 18.606], ["Ti", 7.29, 0.04, 16.873], ["Ti", 0.43, 0.423, 17.757], ["Ti", 8.385, 3.697, 21.914], ["N", 2.313, 2.598, 24.008], ["N", 11.174, 6.691, 20.722], ["Ti", 5.299, 5.531, 21.809], ["N", 11.976, 6.111, 18.304], ["N", 9.727, 1.907, 19.068], ["Si", 8.471, 5.826, 24.115], ["N", 6.424, 7.432, 21.466], ["N", 6.406, 3.577, 22.423], ["Ti", 5.859, 7.863, 16.982], ["N", 6.874, 6.729, 15.732], ["N", 6.605, 5.811, 23.981], ["N", 4.985, 4.513, 20.005], ["N", 5.135, 1.395, 17.82], ["Ti", 10.997, 4.85, 16.899], ["N", 9.209, 7.909, 17.015], ["Ti", 2.84, 0.965, 23.313], ["N", 11.547, 5.139, 23.792], ["N", 4.62, 0.055, 23.185], ["Ti", 3.003, 7.046, 16.862], ["Ti", 2.812, 7.55, 19.623], ["N", 3.498, 4.364, 22.113], ["N", 9.674, 5.254, 18.323], ["N", 4.644, 1.993, 20.926], ["N", 8.638, 4.136, 23.939], ["N", 9.578, 5.208, 15.693], ["N", 6.994, 0.65, 21.758], ["Ti", 7.92, 8.92, 18.317], ["Ti", 6.53, 3.591, 24.363], ["N", 11.614, 7.823, 23.303], ["Ti", 7.898, 6.55, 20.517], ["Ti", 2.557, 6.258, 22.206], ["N", 7.093, 4.225, 17.734], ["N", 8.742, 6.664, 22.56], ["N", 7.451, 2.66, 20.234], ["Si", 5.068, 5.978, 24.795], ["Ti", 7.014, 7.627, 23.268], ["Ti", 0.956, 1.708, 20.7], ["Si", 6.265, 2.211, 21.381], ["N", 4.412, 4.346, 24.792], ["N", 9.014, 4.782, 20.546], ["N", 2.632, 0.259, 18.19], ["Si", 5.401, 0.252, 24.739], ["N", 2.386, 0.539, 21.345], ["Ti", 10.07, 7.91, 21.888], ["Ti", 8.289, 0.874, 19.996], ["Si", 11.088, 6.64, 24.605], ["Si", 1.186, 2.395, 16.385], ["Ti", 8.722, 0.525, 22.791], ["N", 4.214, 6.646, 23.373], ["N", 12.442, 8.927, 16.17], ["N", 7.534, 1.882, 15.997], ["Si", 9.163, 1.092, 25.247], ["Si", 4.003, 4.468, 16.469], ["Ti", 3.134, 2.129, 18.069], ["Si", 3.037, 4.095, 23.757], ["N", 8.879, 8.228, 20.063]]}, "run_times": ["r²SCAN relaxation of a bulk crystal, in our DFT code (2 atoms): 10 s on 8 vCPUs (AMD EPYC).", "r²SCAN relaxation of the bulk crystals on their common plane lattice, in our DFT code (2 atoms): 12 s on 16 vCPUs (AMD EPYC).", "melting and quenching of the film with the learned potentials PET-MAD-XS and PET-MAD (240 atoms): 1,734 s on 16 vCPUs (Intel Xeon).", "r²SCAN relaxation of the stack, in our DFT code, 3 runs (240 atoms): 37 to 70 s each on one H100.", "r²SCAN single point, in our DFT code, 11 runs (159 to 240 atoms): 122 to 525 s each on one H100.", "search for the weakest rigid cut with the learned potentials PET-MAD-XS and PET-MAD, 3 runs (240 atoms): 172 to 186 s each on 16 vCPUs (AMD EPYC, Intel Xeon).", "r²SCAN single point, in our DFT code, 4 runs (159 to 161 atoms): 3,896 to 14,040 s each on 32 vCPUs (Intel Xeon).", "r²SCAN single point, in our DFT code, 10 runs (79 to 81 atoms): 795 to 2,255 s each on 16 vCPUs (AMD EPYC, Intel Xeon, Intel Xeon 6975P-C).", "r²SCAN relaxation of one of the parted halves, in our DFT code, 5 runs (159 to 161 atoms): 24 to 55 s each on one H100.", "PBEsol relaxation of a bulk crystal, in our DFT code (2 atoms): 7 s on 16 vCPUs (AMD EPYC).", "PBEsol single point, in our DFT code, 5 runs (160 to 240 atoms): 37 to 49 s each on one H100.", "RPBE relaxation of a bulk crystal, in our DFT code (2 atoms): 10 s on 16 vCPUs (AMD EPYC).", "RPBE single point, in our DFT code, 5 runs (160 to 240 atoms): 50 to 84 s each on one H100.", "r²SCAN relaxation of one of the parted halves, in our DFT code, 3 runs (79 to 81 atoms): 126 to 426 s each on 16 vCPUs (AMD EPYC, Intel Xeon).", "PBEsol single point, in our DFT code, 3 runs (79 to 80 atoms): 327 to 776 s each on 16 vCPUs (AMD EPYC, Intel Xeon).", "RPBE single point, in our DFT code, 3 runs (79 to 80 atoms): 341 to 547 s each on 16 vCPUs (AMD EPYC, Intel Xeon).", "PBEsol single point, in our DFT code (80 atoms): 221 s on 32 vCPUs (AMD EPYC).", "RPBE single point, in our DFT code (80 atoms): 141 s on 32 vCPUs (AMD EPYC).", "r²SCAN transmission in our DFT code, 4 runs (400 atoms): 241 to 635 s each on one H100.", "PBEsol transmission in our DFT code (400 atoms): 305 s on one H100.", "LDA transmission in our DFT code (400 atoms): 427 s on one H100."]}